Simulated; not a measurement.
{"formula": "LiTaO3", "space_group": "P4mm", "property": "refractive index and optical absorption", "method": {"name": "r²SCAN by independent particles, moved to HSE06's gap, without excitons, local fields, phonons or spin–orbit coupling", "program": "dft", "known_error": "In our tests on 54 crystals with direct gaps over 1.2 eV, it missed the refractive index measured below the gap by 3% on average, while Abbe numbers were about a quarter too high, and absorption near the edge was often only half the measured."}, "notes": ["The onsets share the error of HSE06's gap. In our tests on 25 oxides of early transition metals to which it gave 2 to 4 eV, HSE06 missed the measured gap, mostly an edge of absorption, by 0.4 eV on average, and was usually too wide.", "The remaining notes are on the crystal's structure and ground state.", "The gap in r²SCAN is typically 20 to 30% too narrow, by our tests."], "caution": "Some of these results are doubtful; see the notes after them.", "structure": {"cell": {"a": 3.916, "c": 4.022}, "sites": [["Li", "1a", 0, 0, 0], ["Ta", "1b", 0.5, 0.5, 0.2644], ["O", "1b", 0.5, 0.5, 0.7168], ["O", "2c", 0.5, 0, 0.1911]], "relaxed_in": "r²SCAN", "starting_structure": "a calculated one from the Open Quantum Materials Database"}, "values": {"refractive_index_at_long_wavelengths": 1.95, "electronic_permittivity": 3.82, "refractive_index_at_589_nm": 2.0, "refractive_index_at_589_nm_by_polarisation": {"across c": 1.99, "along c": 2.02}, "birefringence_at_long_wavelengths": 0.03, "birefringence_at_589_nm": 0.029, "abbe_number": 32, "onset_of_direct_absorption_at_1_per_μm_eV": 4.93, "onset_above_band_gap_eV": 1.11, "onset_of_direct_absorption_at_10_per_μm_eV": 5.6, "direct_absorption_at_589_nm_per_μm": 0, "efficiency_of_an_ideal_solar_cell_0.5_μm_thick_by_direct_absorption_percent": 0.0}, "measured": ["Measured on LiTaO3 (R3c): electronic permittivity 4.527 (single crystal, along c, 300 K, polarized infrared reflectivity).", "Measured on LiTaO3 (R3c): electronic permittivity 4.497 (single crystal, in the basal plane, 300 K, polarized infrared reflectivity).", "Measured on LiTaO3 (R3c): electronic permittivity 4.5 (single crystal, in the basal plane, 300 K, infrared reflectivity fit).", "Measured on LiTaO3 (R3c): refractive index 2.1834 (single crystal, at 600 nm).", "Measured on LiTaO3 (R3c): refractive index 2.183 (single crystal, in the basal plane, typical value).", "Measured on LiTaO3 (R3c): refractive index 2.1341 (single crystal, at 1200 nm, along c).", "Measured on LiTaO3 (R3c): refractive index 2.18 (single crystal, at 633 nm, listed as n0).", "Measured on LiTaO3 (R3c): refractive index 2.176 (at 630 nm, in the basal plane, 298 K).", "Measured on LiTaO3 (R3c): refractive index 2.1213 (single crystal, at 1600 nm, along c, 298 K).", "Measured on LiTaO3 (R3c): refractive index 2.18.", "Measured on LiTaO3 (R3c): refractive index 2.177 (single crystal, at 633 nm, in the basal plane, 298 K, interpolated in wavelength from measured data).", "Measured on LiTaO3 (R3c): refractive index 2.18 (at 550 nm, along c, 300 K).", "Measured on LiTaO3 (R3c): size of the birefringence 0.002 (stoichiometric composition).", "Measured on LiTaO3 (R3c): size of the birefringence 0.002 (at 632.8 nm)."], "ground_state": {"method": "r²SCAN", "program": "dft", "energy_above_hull_meV_per_atom": 93, "magnetic_order": "none"}, "notes_on_the_results": {"notes": ["Every transition is moved up by 1.05 eV, which makes the least direct gap 4.86 eV, as in HSE06. The band gap in HSE06 is 3.82 eV, and without phonons nothing is absorbed between the two.", "The transition across r²SCAN's least direct gap, at Γ, is forbidden or nearly so: its Kane energy 2|p|²/m is under 0.01 eV. The first transition at that point whose mean Kane energy is 1 eV or more lies 0.26 eV higher.", "Some polarisation reaches 1 per μm at 4.93 eV, and at 6.00 eV all of them do, a spread of 1.07 eV. By axis, it is first reached at 4.93 eV across c and 6.00 eV along c.", "Up to 12 eV, the mean ε₂, smoothed by 0.1 eV, has peaks of 8.4 at 7.8 eV and 3.9 at 10.4 eV.", "Spin–orbit coupling, which is left out, narrows the least direct gap by 0.09 eV, and may move the onsets by as much.", "The remaining notes are on the crystal's structure and ground state.", "The crystal lies 93 meV per atom above another structure of this formula, a measured one (COD 2101846) in space group R3c."]}, "run_times": {"this_property": ["HSE06 single point with band energies (5 atoms, 128 k-points, bands at 5 k-points): 7 s on 16 vCPUs (AMD EPYC).", "r²SCAN single point with independent-particle optics (5 atoms, 250 k-points, 37 bands, k·p interpolation between the k-points): 19 s on 4 vCPUs (AMD EPYC).", "r²SCAN single point with independent-particle optics (5 atoms, 250 k-points, 1 k-point for the optics, 15 empty bands): 7 s on 4 vCPUs (AMD EPYC).", "Together these used 3.6 vCPU-minutes."]}}